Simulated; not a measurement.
{"conductor": "Pd2Al3 (D513)", "space_group": "P-3m1 (164)", "shape": "a free-standing (10-10) film with both faces ending in Al", "atoms_in_the_bare_cut's_repeat": "Al7Pd4", "nominal_thickness_nm_at_r²SCAN's_lattice": 0.8, "series": ["The (10-10) films of Pd2Al3 (D513) with both faces ending in Al", "Conductors' bare films of about 0.7 nm in thickness"], "about": "The ballistic conductance counts the channels that are open along the current, with the atoms at rest. It's the most that this perfect periodic structure could pass, with ideal contacts, and isn't a resistivity: a real line conducts far less once it's longer than a mean free path, and roughness can scatter its surface's states most.", "method": "Plane-wave PAW DFT in VASP, in r²SCAN, PBEsol, RPBE and PBEsol+SOC, at 450 eV, with the datasets Al and Pd, about 15 Å of vacuum and no dipole correction. The structure is r²SCAN's, and in PBEsol and RPBE it's scaled evenly to that method's own bulk volume, without being relaxed again. PBEsol+SOC adds spin–orbit coupling to PBEsol's converged potential, without further self-consistency. The self-consistent run, which gives the work function, has a Gaussian smearing of 0.06 eV, and k-points that span 60 Å or more. In its fixed potential we took the bands and their slopes at 309 k-points in r²SCAN, on a mesh that is 2 times as fine near the Fermi level. Our own script then continued each level linearly across its cell of that mesh, found the chemical potential at 300 K, and averaged the number of open channels over the electrons' energies. The bulk's values are calculated likewise, along the same direction. The nominal thickness is that of a layer that holds the conductor's atoms at the bulk's mean volume for an atom. The excess energy is at 0 K, over as much of the bulk crystal as its atoms make, with the rest as Al metal. That is a lower bound, as the conductor may form a richer compound before it can stand beside that element. 1 fΩ m² is 10⁻¹⁵ Ω m², and one quantum is 77.5 µS.", "structure_found_by": "It's a flat cut through the crystal. It keeps r²SCAN's bulk lattice along its plane, in the shortest repeat. PBEsol relaxed all its atoms, both as cut and from a shaken start with no symmetry. The shaken one ended no lower, to within 5 meV, so r²SCAN then relaxed the other. Longer repeats and other packings weren't searched, so it needn't be the lowest form, and a real film might reconstruct or break up. r²SCAN's relaxation has 0.1 eV of smearing, and k-points that span 40 Å or more. With those it also tried a start with parallel moments and one with mixed signs. No moment of 0.1 μB stayed that lowers the cell by 3 meV, so the final runs start with no spin.", "tests": "Our sums gave free electrons' exact conductance within 1% in one, two and three dimensions, but they can miscount at a node or a small gap, usually upwards, unless the mesh there is very fine. Several metals' bulk conductances are within about 1% of those that a second code, our DFT code, gave by another method, and CoSi's and CuAl2's within 3%. A finer mesh moved most tested bulks' by at most about 1%. In seven films, of Cu, Ru, Mo, NiAl, MoP, CoSi and NbAs, a cutoff of 600 eV, 5 Å more vacuum, denser k-points or a finer mesh for the bands moved r²SCAN's conductance by at most 1.1%, its excess energy by 0.4% and its work function by 0.03 eV (0.7%). ", "lab_check": "The conductance hasn't been checked against measurements. The work functions missed our check, on 24 clean faces of ten elements, in films of 1.5 nm or more, against Derry, Kern and Worth's recommended values (as arXiv:1902.07811 quotes them). On average r²SCAN's were 0.28 eV (5.9%) off, PBEsol's 0.20 eV (4.2%) and RPBE's 0.41 eV (8.7%), mostly too low, where our mark was 5%. Their changes between faces were 38 to 43% off, against a mark of 35%, though about 89% had the right sign.", "results": {"r²SCAN": {"ballistic_conductance_along": {"[1-210]": {"in_quanta_of_2e2_over_h_per_nm_of_width": 4.32, "per_area_of_the_cross_section_per_fOhm_m2": 0.416, "the_bulk's_per_fOhm_m2": 0.538, "over_the_bulk's": 0.773, "quanta_with_the_chemical_potential_shifted_by_eV": {"-0.2": 3.84, "-0.1": 4.18, "+0.1": 4.42, "+0.2": 5.51}, "conductivity_over_the_bulk's_if_all_states_had_one_lifetime": 0.561}, "[0001]": {"in_quanta_of_2e2_over_h_per_nm_of_width": 3.09, "per_area_of_the_cross_section_per_fOhm_m2": 0.297, "the_bulk's_per_fOhm_m2": 0.435, "over_the_bulk's": 0.684, "quanta_with_the_chemical_potential_shifted_by_eV": {"-0.2": 3.0, "-0.1": 3.23, "+0.1": 2.99, "+0.2": 3.29}, "conductivity_over_the_bulk's_if_all_states_had_one_lifetime": 0.531}}, "density_of_states_at_the_chemical_potential_per_eV_and_atom_of_the_conductor": 0.233, "the_bulk's_density_of_states": 0.22, "work_function_eV": 4.04, "excess_energy_eV_per_atom": 0.361, "excess_energy_per_nominal_surface_J_m2": 1.46}, "PBEsol": {"lengths_scaled_by": 0.9976, "ballistic_conductance_along": {"[1-210]": {"in_quanta_of_2e2_over_h_per_nm_of_width": 4.56, "per_area_of_the_cross_section_per_fOhm_m2": 0.441, "the_bulk's_per_fOhm_m2": 0.558, "over_the_bulk's": 0.79, "quanta_with_the_chemical_potential_shifted_by_eV": {"-0.2": 4.21, "-0.1": 4.35, "+0.1": 4.93, "+0.2": 6.18}, "conductivity_over_the_bulk's_if_all_states_had_one_lifetime": 0.588}, "[0001]": {"in_quanta_of_2e2_over_h_per_nm_of_width": 3.17, "per_area_of_the_cross_section_per_fOhm_m2": 0.306, "the_bulk's_per_fOhm_m2": 0.46, "over_the_bulk's": 0.665, "quanta_with_the_chemical_potential_shifted_by_eV": {"-0.2": 3.36, "-0.1": 3.37, "+0.1": 3.14, "+0.2": 3.4}, "conductivity_over_the_bulk's_if_all_states_had_one_lifetime": 0.515}}, "density_of_states_at_the_chemical_potential_per_eV_and_atom_of_the_conductor": 0.244, "the_bulk's_density_of_states": 0.239, "work_function_eV": 4.02, "excess_energy_eV_per_atom": 0.367, "excess_energy_per_nominal_surface_J_m2": 1.49}, "RPBE": {"lengths_scaled_by": 1.014, "ballistic_conductance_along": {"[1-210]": {"in_quanta_of_2e2_over_h_per_nm_of_width": 4.79, "per_area_of_the_cross_section_per_fOhm_m2": 0.456, "the_bulk's_per_fOhm_m2": 0.546, "over_the_bulk's": 0.835, "quanta_with_the_chemical_potential_shifted_by_eV": {"-0.2": 4.83, "-0.1": 4.59, "+0.1": 5.73, "+0.2": 6.97}, "conductivity_over_the_bulk's_if_all_states_had_one_lifetime": 0.632}, "[0001]": {"in_quanta_of_2e2_over_h_per_nm_of_width": 3.33, "per_area_of_the_cross_section_per_fOhm_m2": 0.317, "the_bulk's_per_fOhm_m2": 0.456, "over_the_bulk's": 0.695, "quanta_with_the_chemical_potential_shifted_by_eV": {"-0.2": 3.69, "-0.1": 3.53, "+0.1": 3.22, "+0.2": 3.19}, "conductivity_over_the_bulk's_if_all_states_had_one_lifetime": 0.557}}, "density_of_states_at_the_chemical_potential_per_eV_and_atom_of_the_conductor": 0.266, "the_bulk's_density_of_states": 0.251, "work_function_eV": 3.94, "excess_energy_eV_per_atom": 0.309, "excess_energy_per_nominal_surface_J_m2": 1.22}, "PBEsol+SOC": {"lengths_scaled_by": 0.9976, "ballistic_conductance_along": {"[1-210]": {"in_quanta_of_2e2_over_h_per_nm_of_width": 4.52, "per_area_of_the_cross_section_per_fOhm_m2": 0.437, "the_bulk's_per_fOhm_m2": 0.555, "over_the_bulk's": 0.787, "quanta_with_the_chemical_potential_shifted_by_eV": {"-0.2": 4.16, "-0.1": 4.3, "+0.1": 4.9, "+0.2": 6.11}, "conductivity_over_the_bulk's_if_all_states_had_one_lifetime": 0.583}, "[0001]": {"in_quanta_of_2e2_over_h_per_nm_of_width": 3.15, "per_area_of_the_cross_section_per_fOhm_m2": 0.305, "the_bulk's_per_fOhm_m2": 0.449, "over_the_bulk's": 0.678, "quanta_with_the_chemical_potential_shifted_by_eV": {"-0.2": 3.33, "-0.1": 3.35, "+0.1": 3.13, "+0.2": 3.4}, "conductivity_over_the_bulk's_if_all_states_had_one_lifetime": 0.533}}, "density_of_states_at_the_chemical_potential_per_eV_and_atom_of_the_conductor": 0.245, "the_bulk's_density_of_states": 0.239}}, "agreement_on_the_conductance_per_area": {"[1-210]": {"range_across_methods_as_percent_of_their_mean": 9, "it_is": "below the bulk's in every method"}, "[0001]": {"range_across_methods_as_percent_of_their_mean": 6, "it_is": "below the bulk's in every method"}}, "inside_the_film": {"about": "In r²SCAN. The shares of the conductance along [1-210] weigh each state by its projections on the atoms' spheres, which favour d orbitals.", "layers": 7, "spacings_of_the_top_layers_in_the_bulk_and_here_A": [[1.218, 1.192], [1.218, 1.212], [1.218, 1.199]], "percent_of_the_conductance_by_layer_from_the_top": [["Al", 4.6], ["AlPd", 21.0], ["AlPd", 23.0], ["Al", 2.7], ["AlPd", 23.0], ["AlPd", 21.0], ["Al", 4.6]]}, "structure_in_r²SCAN": {"repeat_A": [[4.2184, 0.0, 0.0], [0.0, 5.1589, 0.0]], "currents'_directions": {"[1-210]": [1.0, 0.0, 0.0], "[0001]": [0.0, 1.0, 0.0]}, "atoms_A": [["Al", 0.0, 0.474, 7.548], ["Pd", 2.109, 0.767, 8.65], ["Al", 2.109, 3.277, 8.829], ["Pd", 0.0, 4.333, 9.88], ["Al", 0.0, 1.804, 10.022], ["Al", 2.109, 0.0, 11.15], ["Pd", 0.0, 0.826, 12.42], ["Al", 0.0, 3.355, 12.278], ["Pd", 2.109, 4.392, 13.65], ["Al", 2.109, 1.882, 13.471], ["Al", 0.0, -0.474, 14.752]]}, "run_times": ["r²SCAN relaxation of a bulk crystal, in VASP, 4 runs (1 to 5 atoms): 12 to 93 s each on 16 vCPUs (AMD EPYC, Intel Xeon).", "r²SCAN bands of a bulk crystal, in VASP (5 atoms): 320 s on 32 vCPUs (AMD EPYC).", "PBEsol relaxation of a bulk crystal, in VASP, 4 runs (1 to 5 atoms): 6 to 89 s each on 16 vCPUs (AMD EPYC).", "PBEsol bands of a bulk crystal, in VASP (5 atoms): 315 s on 32 vCPUs (Intel Xeon).", "RPBE relaxation of a bulk crystal, in VASP, 4 runs (1 to 5 atoms): 6 to 83 s each on 16 vCPUs (AMD EPYC).", "RPBE bands of a bulk crystal, in VASP (5 atoms): 164 s on 32 vCPUs (AMD EPYC).", "PBEsol bands with spin–orbit coupling of a bulk crystal, in VASP (5 atoms): 662 s on 32 vCPUs (AMD EPYC).", "PBEsol relaxation of a film, in VASP, 2 runs (11 atoms): 226 to 452 s each on 16 vCPUs (AMD EPYC, Intel Xeon).", "r²SCAN relaxation of a film, in VASP (11 atoms): 657 s on 16 vCPUs (AMD EPYC).", "r²SCAN single point of a film, in VASP, 2 runs (11 atoms): 447 to 556 s each on 16 vCPUs (AMD EPYC, Intel Xeon).", "r²SCAN bands of a film, in VASP (11 atoms): 2,447 s on 16 vCPUs (AMD EPYC).", "r²SCAN single point of a bulk crystal, in VASP, 2 runs (1 to 5 atoms): 20 to 521 s each on 16 vCPUs (AMD EPYC).", "PBEsol bands of a film, in VASP (11 atoms): 861 s on 16 vCPUs (Intel Xeon).", "PBEsol single point of a bulk crystal, in VASP, 2 runs (1 to 5 atoms): 5 to 360 s each on 16 vCPUs (AMD EPYC).", "RPBE bands of a film, in VASP (11 atoms): 388 s on 16 vCPUs (AMD EPYC).", "RPBE single point of a bulk crystal, in VASP, 2 runs (1 to 5 atoms): 37 to 246 s each on 16 vCPUs (AMD EPYC).", "PBEsol bands with spin–orbit coupling of a film, in VASP (11 atoms): 3,492 s on 16 vCPUs (Intel Xeon)."]}